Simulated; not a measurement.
{"formula": "BaCaAuN", "space_group": "Cmcm", "property": "effective masses", "method": {"name": "r²SCAN without spin–orbit coupling or phonons, as the bare bands' conductivity masses, averaged over each edge's carriers at 300 K", "program": "The DFT code and BoltzTraP2 26.3.1"}, "notes": ["A carrier's mass is the harmonic mean over directions.", "The distance to the next band is the least at one k-point, among the states within 0.1 eV of the edge.", "Spin–orbit coupling on its heavy atoms can change the masses markedly.", "Coordinates of k are in the reciprocal axes of the conventional cell.", "The remaining notes are on the crystal's structure and ground state.", "The ground state's two gaps alone don't show whether spin–orbit coupling has inverted the bands."], "caution": "Some of these results are doubtful; see the notes after them.", "values": {"electron_mass_mₑ": 0.5, "electron_masses_by_direction_mₑ": {"along a": 0.24, "along c": 0.8, "along b": 1.8}, "electron_density_of_states_mass_mₑ": 0.84, "effective_density_of_conduction_states_at_300_K_per_cm3": 1.9e+19, "conduction_bottom_at": "near k = (0.5, 0, 0)", "distance_to_the_next_conduction_band_eV": 0.91, "hole_mass_mₑ": 0.46, "hole_masses_by_direction_mₑ": {"along a": 0.2, "along c": 1.1, "along b": 1.5}, "hole_density_of_states_mass_mₑ": 0.81, "effective_density_of_valence_states_at_300_K_per_cm3": 1.8e+19, "valence_top_at": "near k = (0.5, 0, 0)", "distance_to_the_next_valence_band_eV": 0.27}, "structure": {"cell": {"a": 3.842, "b": 19.836, "c": 4.98}, "sites": [["Ba", "4c", 0, 0.1056, 0.25], ["Ca", "4c", 0, 0.2778, 0.25], ["Au", "4c", 0, 0.4584, 0.25], ["N", "4c", 0, 0.7023, 0.25]], "relaxed_in": "r²SCAN", "starting_structure": "a calculated one, made by putting other elements into a structure from the Materials Project or the Crystallography Open Database and relaxing it with the learned potential PET-OMat"}, "ground_state": {"method": "r²SCAN", "program": "dft", "energy_above_hull_meV_per_atom": 0, "magnetic_order": "none"}, "notes_on_the_results": {"notes": ["HSE06 leaves no gap, so the real crystal may be a semimetal without these band edges.", "The remaining notes are on the crystal's structure and ground state.", "In r²SCAN, a gap as narrow as this crystal's is often half the real one, or less."], "on_the_method": {"known_error": "These bands' gap is far from HSE06's, which our tests don't cover, and a light band's mass can then be off by a factor of two or more."}}, "run_times": {"this_property": ["r²SCAN single point with band energies, 3 runs (8 atoms, 189 k-points): from 10 s (bands at 1 k-point) to 20 s (bands at 68 k-points) on 4 vCPUs (AMD EPYC), summing to 46 s.", "r²SCAN single point with band energies, 4 runs (8 atoms, 189 k-points): from 6 s (bands at 132 k-points) to 14 s (bands at 320 k-points) on 16 vCPUs (AMD EPYC), summing to 38 s.", "BoltzTraP2, band interpolation and Boltzmann transport (8 atoms, 5 bands, 407 irreducible k-points): 21 s on 4 vCPUs (AMD EPYC).", "Together these used 15 vCPU-minutes."]}}